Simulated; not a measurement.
{"formula": "LaScAs", "space_group": "P4/nmm", "property": "plasma frequency and Fermi velocity", "method": {"name": "r²SCAN+rVV10", "program": "The DFT code and BoltzTraP2 26.3.1", "known_error": "In our tests on 28 metals, its plasma frequencies missed the measured ones by 13% in the median and were mostly too high, most of all in the magnets Fe and FeSn, at 1.7 and 2.6 times the measured."}, "notes": ["BoltzTraP2 interpolated the bands from 858 irreducible k-points. The sums over the Fermi surface are at 300 K, without spin–orbit coupling. The plasma frequency is Drude's, unscreened. All electrons are taken to have one mean free path λ, which isn't calculated. Correlations that make electrons heavier are left out.", "These are the figures of the magnetic order that is given, and can change much with that order.", "The remaining notes are on the crystal's structure and ground state.", "r²SCAN+rVV10 can give a metal moments that are too large, or that the real one lacks, and can choose the wrong order."], "caution": "The crystal's structure or ground state is in some doubt; see the notes after the results.", "values": {"plasma_frequency_eV": 2.21, "rms_fermi_velocity_1e5_m_per_s": 3.24, "resistivity_times_mean_free_path_1e-16_ohm_m2": 36.2, "lowest_plasma_frequency_eV": 1.96, "highest_plasma_frequency_eV": 2.32, "resistivity_times_mean_free_path_along_best_axis_1e-16_ohm_m2": 33.2, "resistivity_times_mean_free_path_along_worst_axis_1e-16_ohm_m2": 44.5, "spin_polarisation_of_current_percent": 59}, "structure": {"origin_choice": 2, "cell": {"a": 4.216, "c": 8.372}, "sites": [["La", "2c", 0.25, 0.25, 0.354], ["Sc", "2a", 0.75, 0.25, 0], ["As", "2c", 0.25, 0.25, 0.7671]], "relaxed_in": "r²SCAN+rVV10", "starting_structure": "a calculated one from the Alexandria database"}, "ground_state": {"method": "r²SCAN+rVV10", "program": "dft", "energy_above_hull_meV_per_atom": 33, "magnetic_order": "ferromagnetic", "kind_of_order_is_decided_in_this_method": false}, "notes_on_the_results": {"notes": ["The plasma frequency is 2.32 eV in the ab plane and 1.96 along c, with a root mean square of 2.21.", "The resistivity times λ is 33.2 × 10⁻¹⁶ Ω m² in the ab plane and 44.5 along c, with a harmonic mean of 36.2.", "The mean plasma frequency is 1.97 eV for the majority spin and 1.00 eV for the minority spin, which add in squares. In these sums the two spins have 0.34 and 0.10 states per eV and atom, with root-mean-square velocities of 3.29 and 3.09 × 10⁵ m/s. With one relaxation time, the current's spin polarisation is 59%, in favour of the majority spin.", "The remaining notes are on the crystal's structure and ground state.", "The magnetic order is undecided, since a rougher run with opposed spins, which are slight within the atomic spheres, ended near or below parallel spins and wasn't followed up."]}, "run_times": {"this_property": ["r²SCAN+rVV10 single point with band energies, 7 runs (6 atoms, 576 k-points, spin-polarised): from 12 s (bands at 60 k-points) to 31 s (bands at 858 k-points) on 16 vCPUs (AMD EPYC), summing to 2.5 min.", "BoltzTraP2, band interpolation and Boltzmann transport, 4 runs (6 atoms, 9 bands): from 4 s (60 irreducible k-points) to 10 s (858 irreducible k-points) on 4 vCPUs (AMD EPYC), summing to 24 s.", "Together these used 41 vCPU-minutes."]}}